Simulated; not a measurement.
{"formula": "FeP2TeO8", "space_group": "P-1", "property": "electric field gradients and quadrupole couplings", "method": {"name": "r²SCAN+U (U = 2.5 eV on Fe)", "program": "dft", "known_error": "In our tests on 74 crystals, none a known magnet or with a U, 83 quadrupole couplings lay typically 10% from the measured ones, but small ones can be far off, and in four salts with nearly degenerate d orbitals Fe's Mössbauer splittings were mostly 1.6 to 3 times too large."}, "notes": ["The gradients are for atoms at rest. Vzz is the tensor's principal value of largest size. A coupling is the size of eQVzz/h, for the isotope's tabulated quadrupole moment Q (Stone, IAEA, INDC(NDS)-0833, 2021). A site's number counts its element's sites in the structure's order.", "Spin–orbit coupling is left out, which can move the gradients at and beside Te. In our tests it moved some heavy elements' by next to nothing, and Bi's in Bi₂Se₃ by over half.", "The gradients are those of the magnetic state, whose order, uneven filling of the orbitals or slight distortion can give a site a gradient or an asymmetry that the structure's symmetry forbids. Where it makes a site's atoms differ, the largest is given. An NQR line leaves out the hyperfine field of that order, which would split it.", "The remaining notes are on the crystal's structure and ground state.", "In our tests on oxides, the gap in r²SCAN with a U missed measured ones by 0.5 eV on average, and was about as often too wide as too narrow.", "r²SCAN+U can choose the wrong magnetic order, or give one to a crystal that really has none."], "caution": "Some of these results are doubtful; see the notes after them.", "values": {"sites": {"Fe": {"Vzz_1e21_V_per_m2": 12.8, "asymmetry": 0.4}, "P1": {"Vzz_1e21_V_per_m2": 3.63, "asymmetry": 0.82}, "P2": {"Vzz_1e21_V_per_m2": 4.02, "asymmetry": 0.93}, "Te": {"Vzz_1e21_V_per_m2": -41.5, "asymmetry": 0.12}, "O1": {"Vzz_1e21_V_per_m2": 9.8, "asymmetry": 0.15, "Vzz_axis": "towards a neighbouring P", "isotope": "17O", "quadrupole_coupling_size_MHz": 6.07, "highest_NQR_line_MHz": 1.81}, "O2": {"Vzz_1e21_V_per_m2": 11.5, "asymmetry": 0.11, "Vzz_axis": "at 14° to its shortest bond (to P)", "isotope": "17O", "quadrupole_coupling_size_MHz": 7.1, "highest_NQR_line_MHz": 2.12}, "O3": {"Vzz_1e21_V_per_m2": 8.15, "asymmetry": 0.39, "Vzz_axis": "towards a neighbouring P", "isotope": "17O", "quadrupole_coupling_size_MHz": 5.05, "highest_NQR_line_MHz": 1.47}, "O4": {"Vzz_1e21_V_per_m2": -7.97, "asymmetry": 0.99, "isotope": "17O", "quadrupole_coupling_size_MHz": 4.94, "highest_NQR_line_MHz": 1.31}, "O5": {"Vzz_1e21_V_per_m2": 13.1, "asymmetry": 0.47, "Vzz_axis": "at 24° to its shortest bond (to P)", "isotope": "17O", "quadrupole_coupling_size_MHz": 8.09, "highest_NQR_line_MHz": 2.34}, "O6": {"Vzz_1e21_V_per_m2": 9.81, "asymmetry": 0.64, "Vzz_axis": "at 27° to its shortest bond (to P)", "isotope": "17O", "quadrupole_coupling_size_MHz": 6.07, "highest_NQR_line_MHz": 1.71}, "O7": {"Vzz_1e21_V_per_m2": 12.1, "asymmetry": 0.87, "Vzz_axis": "at 45° to its shortest bond (to P)", "isotope": "17O", "quadrupole_coupling_size_MHz": 7.5, "highest_NQR_line_MHz": 2.03}, "O8": {"Vzz_1e21_V_per_m2": 8.27, "asymmetry": 0.41, "Vzz_axis": "towards a neighbouring P", "isotope": "17O", "quadrupole_coupling_size_MHz": 5.12, "highest_NQR_line_MHz": 1.49}}}, "structure": {"cell": {"a": 4.92, "b": 7.073, "c": 9.824, "alpha": 88.54, "beta": 82.3, "gamma": 88.83}, "sites": [["Fe", "2i", 0.071, 0.1864, 0.2717], ["P", "2i", 0.1076, 0.7499, 0.3956], ["P", "2i", 0.3629, 0.7203, 0.9121], ["Te", "2i", 0.4123, 0.2822, 0.8037], ["O", "2i", 0.1101, 0.75, 0.5478], ["O", "2i", 0.1813, 0.2902, 0.6373], ["O", "2i", 0.2154, 0.8824, 0.8491], ["O", "2i", 0.2416, 0.9245, 0.3177], ["O", "2i", 0.2622, 0.5363, 0.845], ["O", "2i", 0.2767, 0.6973, 0.0699], ["O", "2i", 0.3173, 0.5904, 0.3293], ["O", "2i", 0.3275, 0.2671, 0.1104]], "relaxed_in": "r²SCAN+U (U = 2.5 eV on Fe)", "starting_structure": "a calculated one from the Alexandria database"}, "ground_state": {"method": "r²SCAN+U", "program": "dft", "energy_above_hull_meV_per_atom": 46, "magnetic_order": "antiferromagnetic"}, "notes_on_the_results": {"notes": ["By Löwdin's projections, O2's p orbital along the axis of Vzz holds 1.50 electrons, and the two across it 1.80 each on average; O5's p orbital along the axis of Vzz holds 1.47 electrons, and the two across it 1.81 each on average; O7's p orbital along the axis of Vzz holds 1.45 electrons, and the two across it 1.78 each on average. These counts move charge from anions to cations, so they compare only between sites with like neighbours, and to about 0.03 electron. In our tests such counts followed large changes of a gradient, but not always those of about 10%.", "Where the asymmetry is near 1, Vzz's sign and axis say little.", "The remaining notes are on the crystal's structure and ground state.", "The electrons with a U may settle in several states, and this is the lowest that a search found in this cell."]}, "run_times": {"this_property": ["r²SCAN+U single point with electric field gradients (48 atoms, 60 k-points, spin-polarised): 2.5 min on 16 vCPUs (AMD EPYC).", "r²SCAN+U single point (48 atoms, 60 k-points, spin-polarised): 2.9 min on 16 vCPUs (AMD EPYC).", "Together these used 86 vCPU-minutes."]}}